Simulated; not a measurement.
{"formula": "CsKRuO4", "space_group": "P2_1/m", "property": "magnetic ground state among collinear orders", "method": {"name": "r²SCAN", "program": "dft", "known_error": "On insulators without a U in our tests, it told rightly whether a magnet has a net moment or is an antiferromagnet in 124 of 135, missed measured ordered moments by 0.4 μB on average, and gave an order to 9 of 22 that really have none. Its competing phases and elements may have used any of our builds. Put on one zero, their energies agreed within 0.13 meV per atom in nine of ten, but about one magnetic run in fifty ended in another state."}, "notes": ["The moments are spins alone, and a site's is that within a sphere whose radius is about 0.4 of its atom's shortest bond. That holds only a third to three quarters of a 4d or 5d ion's spin.", "A label such as O1 counts that element's sites, in the structure's order."], "caution": "Some of these results are doubtful; see the notes after them.", "values": {"magnetic_order": "antiferromagnetic", "kind_of_order_is_decided_in_this_method": true, "net_moment_μB_per_formula_unit": 0.0, "site_moments_μB": {"Ru": [0.8, -0.8], "O1": [0.18, -0.18], "O2": [0.17, -0.17], "O3": [0.18, -0.18]}, "list_of_orders": [{"order": "the ground state's order (spins opposed in half of the Ru–Ru pairs at 5.30 Å, half at 5.35 Å and all at 5.56 Å)", "energy_meV_per_magnetic_atom": -2.2}, {"order": "spins opposed in half of the Ru–Ru pairs at 5.30 Å, half at 5.35 Å and none at 5.56 Å", "energy_meV_per_magnetic_atom": -2.0}, {"order": "spins opposed in all of the Ru–Ru pairs at 5.30 Å, none at 5.35 Å and none at 5.56 Å", "energy_meV_per_magnetic_atom": -1.7}, {"order": "spins opposed in all of the Ru–Ru pairs at 5.30 Å, all at 5.35 Å and none at 5.56 Å", "energy_meV_per_magnetic_atom": -1.6}, {"order": "parallel spins", "energy_meV_per_magnetic_atom": 0}]}, "structure": {"cell": {"a": 5.563, "b": 6.208, "c": 8.394, "beta": 104.15}, "sites": [["Cs", "2e", 0.1654, 0.25, 0.1216], ["K", "2e", 0.7886, 0.25, 0.4718], ["Ru", "2e", 0.4032, 0.25, 0.7324], ["O", "2e", 0.3009, 0.25, 0.5116], ["O", "2e", 0.7309, 0.25, 0.7816], ["O", "4f", 0.285, 0.0121, 0.7996]], "relaxed_in": "r²SCAN", "starting_structure": "a calculated one from the Alexandria database"}, "ground_state": {"method": "r²SCAN", "program": "dft", "energy_above_hull_meV_per_atom": 27}, "notes_on_the_results": {"notes": ["By their coarse meshes of k-points, the list's energies can be several meV off.", "Spins are opposed in half of the Ru–Ru pairs at 5.30 Å and in half at 5.35 Å. The spins form (110) layers 1.2 to 2.8 Å apart, two up and two down.", "This is the lowest state found from 11 collinear starts. The list's distances and energies, per Ru, are from rougher runs with fewer k-points, on the structure relaxed from parallel spins. With the full k-points, and relaxed only where that promised a gain, this state lies 2.2 meV per Ru below parallel spins. Relaxing this order promised next to no gain, so its structure is the one to which the parallel start relaxed. The list leaves out further states, from −1.5 up.", "Without a U, the gap in r²SCAN of a compound with moments on an open d shell can be several times too narrow.", "The ground state leaves out spin–orbit coupling, which is strong on Ru, and can change or remove the moments, and with them the order and any gap."]}}